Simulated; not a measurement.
{"formula": "Sr2SnS3F2", "space_group": "Pnma", "property": "Seebeck coefficient against doping and temperature", "of": {"carriers": "electrons"}, "method": {"name": "Boltzmann equation at a constant relaxation time, on HSE06's bands with spin–orbit coupling, as our own script fitted them to its levels and r²SCAN's", "program": "The DFT code and BoltzTraP2 26.3.1", "known_error": "In our only tests with gaps over 1 eV in r²SCAN, on three oxides and TiCoSb, whose gaps reach 2.2 eV, it fell short of all 14 measured coefficients, typically by a third. Our checks add no k-points between the lines that a note describes, so a value can occasionally be off by several times what they show, above all where many bands cross near an edge, as in a supercell."}, "notes": ["Each mass is that of one parabolic band with as many electrons and the same conductivity or Seebeck coefficient.", "While one sign of carrier conducts, the coefficient depends on how the relaxation time changes with energy, and not on its length. The second set of values has scattering in proportion to the density of states, which in doped crystals missed measurements by more, nearly always falling short, and sometimes had the wrong sign.", "The highest power factor is sought among the dopings of 10¹⁷ to 10²¹ per cm³ that give the coefficient the carriers' own sign, and leave the Fermi level within 0.5 eV of the gap.", "Doping only moves the Fermi level in the static crystal's bands, which is crude at 10²¹ per cm³. Phonon drag and polarons are left out, and whether the crystal can be so doped or so heated isn't calculated.", "The remaining notes are on the crystal's structure and ground state.", "The gap in r²SCAN is typically 20 to 30% too narrow, by our tests."], "caution": "Some of these results are doubtful; see the notes after them.", "structure": {"cell": {"a": 5.967, "b": 18.898, "c": 5.975}, "sites": [["Sr", "8d", 0.2469, 0.073, -0.0024], ["Sn", "4c", 0.343, 0.25, 0.5727], ["S", "4c", 0.2511, 0.25, -0.0238], ["S", "8d", 0.2571, 0.6326, -0.0137], ["F", "8d", 0.0008, 0.4997, 0.2525]], "relaxed_in": "r²SCAN", "starting_structure": "a measured one from the Crystallography Open Database"}, "values": {"net_doping_per_cm3": [1e+18, 1e+19, 1e+20, 1e+21], "seebeck_coefficient_microvolt_per_K": {"300 K": [-453, -260, -105, -25], "600 K": [-558, -362, -181, -55], "900 K": [-621, -423, -234, -85]}, "seebeck_coefficient_with_scattering_by_density_of_states_microvolt_per_K": {"300 K": [-393, -200, -44, -9], "600 K": [-485, -289, -111, -15], "900 K": [-546, -349, -162, -25]}, "seebeck_coefficient_by_axis_microvolt_per_K": {"a": {"300 K": [-460, -267, -113, -24], "600 K": [-569, -372, -190, -53], "900 K": [-628, -431, -240, -83]}, "b": {"300 K": [-428, -233, null, null], "600 K": [null, null, null, null], "900 K": [null, null, null, null]}, "c": {"300 K": [-459, -267, -113, -28], "600 K": [-570, -374, -193, -62], "900 K": [-634, -436, -246, -94]}}, "conductivity_over_relaxation_time_1e18_per_ohm_m_s": {"300 K": [0.035, 0.34, 2.9, 15], "600 K": [0.027, 0.27, 2.4, 15], "900 K": [0.022, 0.22, 2.0, 14]}, "conductivity_over_relaxation_time_by_axis_1e18_per_ohm_m_s": {"a": {"300 K": [0.045, 0.44, 3.9, 24], "600 K": [0.038, 0.37, 3.5, 23], "900 K": [0.032, 0.31, 3.0, 21]}, "b": {"300 K": [0.023, 0.22, null, null], "600 K": [null, null, null, null], "900 K": [null, null, null, null]}, "c": {"300 K": [0.038, 0.38, 3.4, 22], "600 K": [0.032, 0.32, 3.0, 21], "900 K": [0.028, 0.27, 2.6, 19]}}, "fermi_level_above_the_conduction_band_bottom_eV": {"300 K": [-0.07, -0.01, 0.09, 0.31], "600 K": [-0.21, -0.09, 0.05, 0.3], "900 K": [-0.38, -0.19, 0.0, 0.28]}, "conductivity_mass_in_electron_masses": {"300 K": [0.8, 0.82, 0.98, 1.8], "600 K": [1.0, 1.0, 1.2, 1.9], "900 K": [1.3, 1.3, 1.4, 2.1]}, "seebeck_mass_in_electron_masses": {"300 K": [0.73, 0.74, 0.82, 0.82], "600 K": [0.83, 0.83, 0.88, 0.93], "900 K": [0.89, 0.9, 0.92, 1.0]}, "highest_power_factor_over_relaxation_time_1e10_W_per_m_K2_s": {"300 K": 3.2, "600 K": 8.3, "900 K": 13}, "doping_at_that_power_factor_per_cm3": {"300 K": 6e+19, "600 K": 2e+20, "900 K": 3e+20}, "seebeck_coefficient_at_that_power_factor_microvolt_per_K": {"300 K": -131, "600 K": -148, "900 K": -158}, "gap_of_these_bands_eV": 3.18}, "ground_state": {"method": "r²SCAN", "program": "dft", "energy_above_hull_meV_per_atom": 0, "magnetic_order": "none"}, "notes_on_the_results": {"notes": ["The bands are r²SCAN's, corrected by a fit to HSE06's own levels at 34 k-points. Near the edges the fit misses a point that is left out of it by about 2 meV, on average.", "The bands have a gap of 3.18 eV, against a gap of 2.52 eV in r²SCAN with spin–orbit coupling.", "The sums count the calculated bands' states within 1.2 eV of the band edges, with BoltzTraP2's limit on the Fermi function's argument (fd._FD_XMAX) set to 60. For the second set, our script finds the mean squared velocity at each energy in bins of 0.005 meV, on up to eight randomly shifted k-meshes.", "BoltzTraP2 interpolated the bands from 207 k-points that symmetry leaves distinct, and misses further points near the edges by about 2 meV. The crystal's lattice planes lie up to 18.9 Å apart, so each k-point near a band edge was put on a line of 16 across the zone, at right angles to those planes. As a check, the sums were repeated with lines of half as many, and with a Fourier series that is smoother from one line to the next, each time with other random shifts. That changes the given tables of Seebeck coefficients and conductivities by 5% or less, with a coefficient's size taken as at least 86 μV/K and at most 500. Any that it changes by over 5%, or doesn't give, is null, as is an axis's coefficient wherever its conductivity is. So is any mass or power factor that rests on one, or itself changes by over 10%, or whose best doping isn't settled.", "The values without an axis are for grains of all orientations side by side. It can conduct under 5% as well along b as it does at best, so the coefficient there is of little use."]}, "run_times": {"this_property": ["r²SCAN+SOC single point with band energies, 3 runs (32 atoms, 16 k-points): from 25 s (bands at 4 k-points) to 76 s (bands at 39 k-points) on 16 vCPUs (AMD EPYC), summing to 2.6 min.", "Gaussian-process model of a hybrid's correction to the bands, 3 runs: 1 to 2 s each on 4 vCPUs (AMD EPYC), summing to 5 s.", "HSE06+SOC single point with band energies, 5 runs (32 atoms, 9 k-points, bands at 6 k-points, light settings): 87 s to 3.6 min each on 32 vCPUs, summing to 12 min.", "r²SCAN+SOC single point with band energies, 3 runs (32 atoms, 16 k-points): from 2.6 min (bands at 56 k-points) to 5.9 min (bands at 57 k-points) on 16 vCPUs (Intel Xeon), summing to 13 min.", "BoltzTraP2, band interpolation and Boltzmann transport, 3 runs (32 atoms, 20 bands): from 10 s (115 irreducible k-points) to 19 s (207 irreducible k-points) on 4 vCPUs (AMD EPYC), summing to 47 s.", "Together these used 11 vCPU-hours."]}}